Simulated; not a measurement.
{"formula": "Hg2ZnS3", "space_group": "Cmc2_1", "property": "surface energy and band edges", "of": {"face": "(1 0 0)", "termination": "HgS, with ZnS at 1.93 Å beneath it as cut"}, "method": {"name": "r²SCAN on a slab, with HSE06 for the band edges that are marked so", "program": "dft", "known_error": "In our tests on ten faces, ionisation energies were on average 0.4 eV off in HSE06 and 0.8 in r²SCAN, and up to 1.1 and 1.7 too low (MgO), and seven faces' affinities 0.3 and 0.4 eV off on average, and up to 0.9 and 1.2; the surface energy is untested."}, "notes": ["The cut breaks 8.6 Hg–S (2.57 Å) bonds per nm², for the two new faces together.", "The slab is bare and stoichiometric. A learned potential (PET-OMat) chose its cut and starting positions, from which r²SCAN relaxed it, with its middle held. A reconstruction may have been missed.", "The values leave out spin–orbit coupling."], "caution": "The crystal's structure or ground state is in some doubt; see the notes after the results.", "values": {"surface_energy_J_per_m2": 0.24, "ionisation_energy_eV": 5.88, "electron_affinity_eV": 5.24, "ionisation_energy_hse06_eV": 6.26, "electron_affinity_hse06_eV": 5.01, "gap_at_face_eV": 0.64, "tensile_surface_stress_averaged_over_directions_N_per_m": 0.2, "outer_atoms_move_out_from_slab_middle_A": {"S": 0.12, "Hg": -0.46}}, "structure": {"cell": {"a": 12.163, "b": 7.035, "c": 6.626}, "sites": [["Hg", "8b", 0.1621, 0.1712, 0], ["Zn", "4a", 0, 0.3397, 0.4985], ["S", "4a", 0, 0.3579, 0.8524], ["S", "8b", 0.1558, 0.1774, 0.3876]], "relaxed_in": "r²SCAN", "starting_structure": "a calculated one from the Alexandria database", "slab": {"atoms": 36, "thickness_A": 18.2, "surface_cell": {"a": 6.63, "b": 7.03, "gamma": 90.0}}}, "ground_state": {"method": "r²SCAN", "program": "dft", "energy_above_hull_meV_per_atom": 27, "magnetic_order": "none"}, "notes_on_the_results": {"notes": ["The remaining notes are on the crystal's structure and ground state.", "Without spin–orbit coupling, a narrow gap in r²SCAN of a compound of Sb, Te, Hg or Tl can be too wide as well as too narrow."]}, "run_times": {"this_property": ["The learned potential PET-OMat, first guess at the structure, which DFT may not use (12 atoms): 11 s on 4 vCPUs (AMD EPYC).", "The learned potential PET-OMat, screening and relaxations of candidate slabs, 3 runs (at most 128 atoms): from 41 s (1 face) to 3.9 min (12 faces) on 16 vCPUs (Intel Xeon), summing to 5.4 min.", "r²SCAN relaxation in a fixed cell, 8 runs (cell with vacuum): from 32 s (24 atoms, 16 k-points, 4 steps) to 82 s (60 atoms, 8 k-points, 6 steps) on 16 vCPUs (AMD EPYC), summing to 6.6 min.", "r²SCAN single point, 8 runs: from 26 s (12 atoms, 120 k-points) to 57 s (36 atoms, 6 k-points, cell with vacuum) on 4 vCPUs (AMD EPYC), summing to 5.2 min.", "r²SCAN single point, 8 runs (cell with vacuum): from 20 s (24 atoms, 20 k-points) to 57 s (60 atoms, 15 k-points) on 16 vCPUs (AMD EPYC), summing to 4.7 min.", "r²SCAN single point with band energies, 4 runs (cell with vacuum): from 45 s (36 atoms, 20 k-points, bands at 16 k-points) to 2.0 min (60 atoms, 15 k-points, bands at 14 k-points) on 16 vCPUs (AMD EPYC), summing to 5.0 min.", "r²SCAN single point with band energies (12 atoms, 64 k-points, bands at 1 k-point): 14 s on 4 vCPUs (AMD EPYC).", "HSE06 single point (12 atoms, 64 k-points): 37 s on 16 vCPUs (AMD EPYC).", "HSE06 single point, 4 runs (cell with vacuum): from 5.8 min (24 atoms, 9 k-points) to 14 min (36 atoms, 6 k-points) on 16 vCPUs (AMD EPYC), summing to 36 min.", "Together these used 16 vCPU-hours.", "These runs were for 4 cuts of its faces together."]}}